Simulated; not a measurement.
{"material": "amorphous SiO₂/largely crystalline HfO₂ with an oxide layer of 50% C and 50% Y", "family": "dipole layers between amorphous silica and largely crystalline hafnia", "design": {"dopant": "Y", "codopant": "C", "share": 50}, "added_cations_1e14_per_cm2": {"C": 3.63, "Y": 3.63}, "method": "Learned potentials made this structure. NEP89 quenched the two films, and PET-MAD relaxed them, and then, with every mass set to 25 u, melted the middle of the stack at 5000 K, held it at 3200 K for 4.5 ps, cooled it to 1400 K in 9 ps and then to 100 K, and relaxed it. r²SCAN at 500 eV (PAW, Γ point, dipole correction) then relaxed it for up to 12 steps, towards 0.12 eV/Å. Atoms tagged 0 stayed where the potentials put them, and those tagged 2 moved as one body. The undoped stacks' and crystalline oxides' values were calculated beforehand in the DFT code, with the same PAW files. A threshold shift is the vacuum step of a blank, which is the same stack with a layer of HfO₂, less this stack's. In trials with C alone, no chain of bonds joined the silica to the hafnia in 12 of 16 cells. The shift of such a cell is that of two separate faces with the oxide between them, and not of a bonded gate stack. About half of the carbon was free CO₂.", "check_against_measurements": "This method missed its check: for six elements, differences between mean shifts were 0.32 V off, where 0.25 was allowed and predicting no change gives 0.44. That supports a large change's direction, and not its size. The other quantities are unchecked. No measured shift was compared for C. Measured with Y alone, in other stacks: −0.14 V for 0.1 nm of its oxide, and −0.22 V for 0.7 nm (Zheng et al., IEEE Transactions on Electron Devices, 2022).", "limits": "There is no silicon channel, gate metal or fixed charge, and the layer was put at the interface by hand. The potentials have no explicit long-range electrostatics. PET-MAD's energies favour large dipoles more than r²SCAN's do, so it probably exaggerates differences between layers. The slab's free faces can set its gap. The melt's height is fixed by an assumed volume for each oxide, which the added thickness mostly repeats.", "note": "This is one small glass. Its step scatters from glass to glass by 0.6 to 1.2 V, depending on the layer, so only the mean of many is a prediction. A state's shares are as the DFT code divides it among the atoms, and another division would give other shares.", "zero_of_the_shifts": "The blank only adds HfO₂ to HfO₂, which should shift nothing, yet its vacuum step lies 0.26 ± 0.05 V from that of the stack with no layer, for an unknown cause. So the zero of these shifts is unsure by about that much, and those from the blank were mostly more negative than the measured ones.", "threshold_shift_of_all_cells_V": {"mean": -0.481, "standard_error": 0.088, "cells": 124, "mean_from_the_stack_with_no_layer": -0.215}, "r2SCAN": {"vacuum_step_hafnia_less_silica_eV": -1.213, "slab_gap_eV": 4.307, "highest_filled_state_shares": {"O": 0.96, "Si": 0.0, "Hf": 0.04, "C": 0.0, "Y": 0.0}, "lowest_empty_state_shares": {"O": 0.4, "Si": 0.0, "Hf": 0.59, "C": 0.0, "Y": 0.01}, "threshold_shift_V": -0.17, "largest_force_left_eV_per_angstrom": 1.066, "dopants": {"C": {"effective_coordination_number": 2.24, "oxygen_bond_angstrom": 1.187, "share_of_its_oxygens_on_Si": 0.0, "share_of_its_oxygens_on_Hf": 0.33}, "Y": {"effective_coordination_number": 5.27, "oxygen_bond_angstrom": 2.274, "share_of_its_oxygens_on_Si": 0.3, "share_of_its_oxygens_on_Hf": 0.65}}, "Si_O_Si_bridges": 45, "oxygens_on_one_Si": 6, "O_O_bonds": 0}, "structure_from_the_learned_potentials": {"cell_angstrom": [10.5, 10.5, 30.0], "elements": "O O O O O O O O Si O Si O O O Si O Si O O Si O Si O O Si Si Si O O O Si O O O Si O Si O O O Si O O O O O O O O Si Si Si Si O Si O O O O Si O O Si O Si O Si O O O Si Si Hf O O Hf Hf O O O O Hf O O O O O Hf O Hf O O O O Hf O O Hf O Hf O Hf O O O O O O Hf O O O O Hf Hf Hf O Hf O O Hf O O O Hf O Hf O O O Hf Hf O O Hf O Hf O O O Hf O Hf O O O C O O Y C O Y O Y C Y O O O O O C O O O", "tags": "0010101011011011001010000001111001010101011010001010001011110011101010112121222212122121111211212112121222112222121121221121221221221121111212111111111111111111111111", "positions_angstrom": [[5.346, 7.885, 5.638], [6.791, 5.822, 6.039], [6.672, 8.705, 9.631], [0.037, 2.566, 6.854], [6.102, 6.155, 12.057], [3.437, 4.273, 8.273], [8.71, 5.636, 12.168], [1.665, 0.792, 5.886], [3.862, 8.827, 11.539], [6.141, 0.735, 10.266], [1.586, 2.216, 6.648], [7.288, 4.859, 10.099], [0.036, 9.108, 11.258], [2.336, 8.826, 7.384], [7.215, 10.286, 9.523], [1.698, 3.248, 10.108], [7.77, 0.373, 6.487], [4.191, 5.452, 6.015], [7.032, 3.699, 12.503], [1.474, 7.513, 7.861], [5.046, 1.999, 12.337], [8.383, 5.905, 6.308], [7.542, 0.557, 8.082], [5.347, 9.317, 7.835], [9.937, 8.491, 6.098], [5.214, 8.133, 8.949], [2.143, 9.734, 6.023], [0.194, 3.89, 12.102], [6.331, 7.007, 14.62], [2.379, 8.341, 11.895], [9.714, 10.496, 11.519], [5.153, 6.782, 8.034], [8.458, 3.424, 8.174], [2.248, 2.407, 12.543], [2.932, 2.97, 9.088], [3.888, 10.418, 11.285], [5.375, 6.476, 6.437], [5.163, 3.519, 14.408], [8.534, 5.994, 7.933], [4.866, 8.337, 12.713], [9.028, 3.075, 6.676], [7.009, 1.522, 13.979], [9.888, 4.998, 9.881], [8.937, 9.77, 6.188], [0.59, 6.516, 11.711], [9.098, 7.178, 5.562], [3.725, 9.862, 5.582], [1.899, 6.135, 7.081], [8.559, 10.428, 10.406], [8.52, 4.809, 9.044], [5.352, 6.889, 13.309], [2.922, 4.879, 6.842], [5.168, 9.394, 6.206], [10.449, 7.977, 7.553], [8.37, 0.718, 14.378], [0.84, 8.941, 5.319], [4.156, 8.067, 10.12], [0.149, 1.31, 11.265], [9.078, 0.102, 13.038], [1.076, 2.631, 11.495], [6.382, 10.398, 5.773], [2.355, 1.893, 8.035], [1.092, 7.9, 11.026], [4.12, 2.28, 9.918], [6.084, 2.702, 13.357], [8.192, 1.866, 5.979], [4.786, 1.23, 10.946], [2.261, 3.598, 6.05], [1.494, 7.493, 9.492], [8.988, 4.465, 5.824], [10.121, 5.259, 11.461], [7.247, 5.088, 11.714], [4.013, 2.412, 24.256], [0.265, 1.353, 17.981], [2.724, 4.165, 24.626], [7.73, 6.021, 20.47], [1.348, 4.164, 23.156], [0.225, 9.414, 22.859], [8.005, 5.907, 22.665], [8.0, 9.409, 22.664], [2.766, 0.473, 16.672], [4.01, 9.412, 24.256], [4.455, 6.297, 19.075], [5.478, 5.913, 22.858], [5.164, 7.662, 24.677], [9.459, 6.791, 19.997], [2.751, 9.412, 22.673], [9.107, 0.849, 17.131], [6.881, 7.793, 20.96], [7.687, 2.237, 20.271], [1.336, 0.036, 14.903], [7.969, 7.66, 24.617], [9.295, 1.67, 15.32], [0.595, 4.042, 18.215], [1.347, 7.665, 23.158], [0.626, 9.317, 19.389], [2.719, 0.662, 24.627], [5.478, 9.272, 20.129], [3.61, 9.036, 18.882], [4.015, 5.912, 24.254], [1.318, 4.188, 21.03], [6.599, 4.163, 23.151], [6.867, 0.322, 20.903], [10.41, 7.664, 24.681], [5.166, 4.162, 24.678], [2.721, 7.665, 24.629], [9.355, 3.652, 20.109], [6.861, 4.207, 20.985], [9.258, 9.412, 24.248], [2.755, 5.916, 22.672], [0.228, 2.414, 22.86], [5.474, 9.414, 22.861], [9.654, 9.303, 17.764], [9.26, 2.413, 24.249], [5.416, 4.421, 19.209], [2.466, 3.863, 17.389], [5.161, 0.663, 24.68], [0.454, 2.201, 19.732], [7.968, 0.665, 24.613], [10.408, 0.663, 24.677], [3.18, 7.324, 17.771], [1.612, 0.825, 20.968], [7.971, 4.165, 24.626], [1.618, 7.633, 21.122], [6.591, 0.664, 23.148], [8.002, 2.421, 22.665], [2.488, 9.428, 20.558], [0.231, 5.915, 22.864], [10.413, 4.161, 24.679], [4.168, 0.248, 20.719], [1.345, 0.664, 23.156], [9.26, 5.911, 24.251], [2.57, 2.517, 19.096], [5.538, 2.427, 19.765], [6.594, 7.664, 23.147], [4.181, 7.98, 21.072], [3.219, 6.246, 20.708], [5.567, 1.749, 16.646], [9.392, 0.999, 20.418], [2.753, 2.41, 22.674], [0.262, 5.238, 19.744], [5.476, 2.414, 22.86], [3.695, 2.228, 20.678], [4.048, 4.333, 20.75], [1.195, 8.382, 17.43], [5.196, 10.118, 15.826], [2.048, 0.278, 15.783], [4.106, 5.945, 13.805], [9.338, 5.928, 15.471], [2.941, 3.89, 13.838], [10.332, 5.648, 14.954], [7.019, 5.536, 18.698], [8.7, 9.444, 20.389], [2.859, 5.713, 16.525], [5.004, 5.461, 15.813], [0.369, 8.987, 18.172], [6.769, 8.444, 16.485], [7.982, 10.1, 15.558], [4.864, 7.491, 16.739], [7.894, 1.803, 18.307], [1.966, 6.149, 19.068], [6.816, 9.159, 18.598], [5.375, 0.704, 16.231], [4.555, 4.005, 17.495], [0.834, 5.378, 14.44], [2.324, 3.095, 15.667]]}, "structure_after_r2SCAN": {"cell_angstrom": [10.5, 10.5, 30.0], "elements": "O O O O O O O O Si O Si O O O Si O Si O O Si O Si O O Si Si Si O O O Si O O O Si O Si O O O Si O O O O O O O O Si Si Si Si O Si O O O O Si O O Si O Si O Si O O O Si Si Hf O O Hf Hf O O O O Hf O O O O O Hf O Hf O O O O Hf O O Hf O Hf O Hf O O O O O O Hf O O O O Hf Hf Hf O Hf O O Hf O O O Hf O Hf O O O Hf Hf O O Hf O Hf O O O Hf O Hf O O O C O O Y C O Y O Y C Y O O O O O C O O O", "tags": "0010101011011011001010000001111001010101011010001010001011110011101010112121222212122121111211212112121222112222121121221121221221221121111212111111111111111111111111", "positions_angstrom": [[5.346, 7.885, 5.638], [6.791, 5.822, 6.039], [6.661, 8.698, 9.627], [0.037, 2.566, 6.854], [6.063, 5.981, 11.913], [3.437, 4.273, 8.273], [8.694, 5.606, 12.154], [1.665, 0.792, 5.886], [3.88, 8.775, 11.549], [6.143, 0.731, 10.28], [1.586, 2.216, 6.648], [7.271, 4.821, 10.041], [0.148, 9.157, 11.056], [2.336, 8.826, 7.384], [7.203, 10.278, 9.512], [1.701, 3.304, 10.078], [7.77, 0.373, 6.487], [4.191, 5.452, 6.015], [7.198, 3.536, 12.338], [1.474, 7.513, 7.861], [5.042, 2.064, 12.33], [8.383, 5.905, 6.308], [7.542, 0.557, 8.082], [5.347, 9.317, 7.835], [9.937, 8.491, 6.098], [5.214, 8.133, 8.949], [2.143, 9.734, 6.023], [0.266, 3.914, 12.118], [6.455, 6.817, 14.408], [2.393, 8.304, 11.892], [9.779, 10.487, 11.384], [5.153, 6.782, 8.034], [8.458, 3.424, 8.174], [2.256, 2.243, 12.391], [2.932, 2.97, 9.088], [3.954, 10.377, 11.39], [5.375, 6.476, 6.437], [5.555, 3.382, 14.411], [8.534, 5.994, 7.933], [4.879, 8.192, 12.667], [9.028, 3.075, 6.676], [7.111, 1.248, 13.668], [9.88, 4.969, 9.898], [8.937, 9.77, 6.188], [0.548, 6.553, 11.696], [9.098, 7.178, 5.562], [3.725, 9.862, 5.582], [1.899, 6.135, 7.081], [8.555, 10.381, 10.365], [8.52, 4.809, 9.044], [5.38, 6.723, 13.191], [2.922, 4.879, 6.842], [5.168, 9.394, 6.206], [10.449, 7.977, 7.553], [8.488, 0.576, 14.217], [0.84, 8.941, 5.319], [4.14, 8.085, 10.096], [0.081, 1.379, 11.117], [9.275, -0.03, 12.933], [1.065, 2.634, 11.43], [6.382, 10.398, 5.773], [2.355, 1.893, 8.035], [1.128, 7.883, 10.981], [4.092, 2.228, 9.921], [6.308, 2.562, 13.262], [8.192, 1.866, 5.979], [4.776, 1.2, 10.957], [2.261, 3.598, 6.05], [1.545, 7.424, 9.475], [8.988, 4.465, 5.824], [10.128, 5.256, 11.475], [7.281, 4.992, 11.647], [4.337, 2.292, 24.048], [0.515, 1.19, 17.742], [3.048, 4.045, 24.418], [8.002, 5.906, 20.258], [1.671, 4.044, 22.948], [0.549, 9.295, 22.652], [8.329, 5.788, 22.457], [8.324, 9.289, 22.457], [2.864, -0.046, 16.102], [4.334, 9.292, 24.049], [4.656, 6.126, 18.815], [5.802, 5.793, 22.65], [5.488, 7.542, 24.469], [9.732, 6.623, 19.767], [3.075, 9.293, 22.465], [9.33, 0.705, 16.91], [7.202, 7.696, 20.731], [7.972, 2.111, 20.051], [0.778, -0.267, 15.139], [8.293, 7.541, 24.41], [9.274, 1.64, 15.143], [0.893, 3.877, 18.006], [1.671, 7.545, 22.95], [0.866, 9.173, 19.236], [3.043, 0.543, 24.42], [5.778, 9.155, 19.885], [3.8, 8.88, 18.655], [4.339, 5.792, 24.046], [1.603, 4.049, 20.806], [6.922, 4.044, 22.943], [7.183, 0.184, 20.682], [10.734, 7.545, 24.473], [5.49, 4.043, 24.47], [3.045, 7.545, 24.421], [9.63, 3.489, 19.868], [7.15, 4.092, 20.779], [9.582, 9.292, 24.041], [3.079, 5.796, 22.464], [0.552, 2.295, 22.652], [5.798, 9.295, 22.653], [9.813, 9.178, 17.699], [9.584, 2.294, 24.042], [5.675, 4.291, 19.016], [2.737, 3.631, 17.151], [5.485, 0.544, 24.472], [0.734, 2.045, 19.502], [8.292, 0.545, 24.406], [10.732, 0.544, 24.47], [3.364, 7.182, 17.554], [1.912, 0.712, 20.758], [8.295, 4.046, 24.419], [1.924, 7.524, 20.931], [6.915, 0.544, 22.94], [8.326, 2.302, 22.458], [2.775, 9.306, 20.342], [0.554, 5.796, 22.657], [10.736, 4.042, 24.472], [4.461, 0.112, 20.475], [1.669, 0.544, 22.948], [9.584, 5.792, 24.044], [2.853, 2.325, 18.862], [5.824, 2.301, 19.573], [6.918, 7.544, 22.94], [4.486, 7.849, 20.814], [3.49, 6.118, 20.487], [5.375, 1.195, 16.796], [9.693, 0.878, 20.23], [3.077, 2.29, 22.466], [0.54, 5.082, 19.521], [5.799, 2.295, 22.652], [3.979, 2.091, 20.459], [4.326, 4.2, 20.55], [1.311, 8.215, 17.25], [5.432, 9.876, 15.383], [1.824, -0.138, 15.62], [4.188, 5.713, 13.684], [8.866, 6.639, 16.06], [3.382, 3.518, 13.604], [9.708, 6.09, 15.475], [7.246, 5.437, 18.501], [9.026, 9.334, 20.237], [3.064, 5.51, 16.384], [5.192, 5.305, 15.695], [0.544, 8.838, 18.035], [7.009, 8.218, 16.26], [8.196, 9.927, 15.367], [5.058, 7.349, 16.531], [8.152, 1.639, 18.112], [2.173, 6.085, 18.897], [6.983, 9.026, 18.295], [5.393, 0.306, 16.08], [4.803, 3.816, 17.308], [0.044, 5.54, 14.918], [2.627, 2.867, 15.414]]}, "run_times": ["melt and quench of 2 cells with the learned potential PET-MAD, 64 runs (166 atoms): 2,106 to 6,745 s each on 4 vCPUs (AMD EPYC, Intel Xeon).", "r²SCAN relaxation, 125 runs (166 atoms): 161 to 999 s each on 16 vCPUs (AMD EPYC, Intel Xeon).", "HSE06 single point, 4 runs (166 atoms): 435 to 1,223 s each on 16 vCPUs (AMD EPYC, Intel Xeon)."]}